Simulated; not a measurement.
{"formula": "LiTbO2", "space_group": "Pnma", "property": "phonon spectrum", "method": {"name": "harmonic phonons by finite displacements in r²SCAN", "program": "Our DFT code for the forces and phonopy 4.13 for the interpolation, with our own scripts for the force constants and sums", "known_error": "In our tests of r²SCAN on insulators without moments, the highest optical frequency at Γ, without any longitudinal shift, was typically 1.3% from the measured one (91 crystals) and the entropy at 298 K 1.2% (62), with nine in ten within about 6 and 4%, but one soft polar mode was 30% too low."}, "notes": ["The force constants are from frozen waves at 12 distinct wavevectors, on a superlattice that is at least 10 Å across.", "The LO–TO splitting is from Born charges and ε∞ found by perturbation theory in our DFT code with r²SCAN.", "The optical frequencies at Γ are without the shift of the longitudinal modes.", "The sums over the modes are given whether or not the crystal survives to each temperature, and leave out anharmonicity and thermal expansion.", "The sums also lack the part of the 4f electrons that are held in the core.", "An instability between the calculated wavevectors could be missed, as could a weak one to a uniform strain.", "The Debye temperature is that of a Debye spectrum with the same mean frequency, and can lie far from the usual one, which rests on the sound waves.", "The dispersion's lines are in the reciprocal axes of the conventional cell, and run from Γ up to the wave that doubles the primitive cell. A point with * is interpolated, which is least sure for the lowest branches, and can make a real mode imaginary. At ζ = 0 the longitudinal modes have their shift for that direction.", "Wavevectors q are in the reciprocal axes of the conventional cell.", "Our tests of these vibrations against measurement had no crystal with a partly filled 4f shell in the core.", "The remaining notes are on the crystal's structure and ground state.", "Tb is calculated as trivalent, with its 4f electrons held in the core, so their moment and levels are left out. Its PAW file is pslibrary's, regenerated with an added f projector that was set by agreement with VASP.", "Tb's filled 4f level can really lie above the anions' bands, and narrow the gap greatly.", "The gap in r²SCAN is usually too narrow, unless a real 4f level lies inside it."], "caution": "The crystal's structure or ground state is in some doubt; see the notes after the results.", "structure": {"cell": {"a": 11.23, "b": 3.39, "c": 5.283}, "sites": [["Li", "4c", 0.0657, 0.25, 0.0961], ["Tb", "4c", 0.3596, 0.25, 0.0453], ["O", "4c", 0.0268, 0.25, 0.743], ["O", "4c", 0.2036, 0.25, 0.3029]], "relaxed_in": "r²SCAN", "starting_structure": "a calculated one from the Materials Project"}, "values": {"has_imaginary_modes": false, "highest_frequency_cm-1": 704, "optical_frequencies_at_gamma_cm-1": [57, 76, 80, 92, 115, 143, 147, 150, 155, 201, 202, 237, 239, 245, 250, 255, 278, 279, 306, 315, 328, 341, 354, 364, 367, 374, 384, 391, 391, 391, 393, 396, 415, 433, 483, 493, 496, 498, 519, 570, 603, 606, 619, 622, 677], "highest_longitudinal_frequency_at_gamma_cm-1": 704, "frequencies_at_zone_boundary_cm-1": {"q = (1/2, 0, 0)": [38, 38, 48, 48, 84, 84, 88, 88, 138, 138, 160, 160, 201, 201, 248, 248, 250, 250, 279, 279, 296, 296, 330, 330, 360, 360, 366, 366, 378, 378, 392, 392, 393, 393, 404, 404, 488, 488, 498, 498, 520, 520, 599, 599, 621, 621, 677, 677], "q = (0, 0, 1/2)": [64, 64, 80, 80, 84, 84, 107, 107, 119, 119, 167, 167, 203, 203, 246, 246, 251, 251, 292, 292, 300, 300, 333, 333, 338, 338, 343, 343, 366, 366, 382, 382, 405, 405, 419, 419, 426, 426, 494, 494, 542, 542, 579, 579, 639, 639, 694, 694], "q = (1/2, 0, 1/2)": [64, 64, 79, 79, 84, 84, 95, 95, 145, 145, 152, 152, 203, 203, 246, 246, 251, 251, 292, 292, 293, 293, 333, 333, 341, 341, 347, 347, 371, 371, 382, 382, 401, 401, 404, 404, 436, 436, 496, 496, 546, 546, 574, 574, 639, 639, 694, 694], "q = (0, 1/2, 1/2)": [89, 89, 89, 89, 107, 107, 117, 117, 195, 195, 199, 199, 240, 240, 245, 245, 292, 292, 307, 307, 311, 311, 312, 312, 342, 342, 354, 354, 366, 366, 366, 366, 442, 442, 456, 456, 483, 483, 500, 500, 536, 536, 559, 559, 607, 607, 608, 608], "q = (1/2, 1/2, 1/2)": [89, 89, 89, 89, 112, 112, 112, 112, 196, 196, 196, 196, 242, 242, 242, 242, 301, 301, 301, 301, 311, 311, 311, 311, 348, 348, 348, 348, 366, 366, 366, 366, 449, 449, 449, 449, 491, 491, 491, 491, 549, 549, 549, 549, 608, 608, 608, 608], "q = (0, 1/2, 0)": [100, 100, 104, 104, 110, 110, 124, 124, 185, 185, 198, 198, 250, 250, 258, 258, 287, 287, 294, 294, 324, 324, 324, 324, 344, 344, 364, 364, 383, 383, 397, 397, 430, 430, 436, 436, 473, 473, 491, 491, 546, 546, 551, 551, 597, 597, 618, 618], "q = (1/2, 1/2, 0)": [103, 103, 103, 103, 116, 116, 116, 116, 192, 192, 192, 192, 254, 254, 254, 254, 291, 291, 291, 291, 324, 324, 324, 324, 356, 356, 356, 356, 389, 389, 389, 389, 433, 433, 433, 433, 481, 481, 481, 481, 548, 548, 548, 548, 609, 609, 609, 609]}, "dispersion_cm-1": {"(ζ, 0, 0)": {"ζ = 0": [0, 0, 0, 57, 76, 80, 92, 120, 143, 147, 150, 155, 201, 202, 239, 245, 250, 255, 278, 279, 296, 306, 315, 341, 354, 362, 364, 367, 374, 384, 391, 391, 391, 393, 396, 415, 483, 493, 496, 499, 519, 522, 596, 603, 619, 622, 677, 677], "ζ = 1/4*": [20, 25, 43, 51, 67, 83, 91, 119, 127, 147, 157, 158, 201, 202, 243, 246, 250, 254, 278, 279, 295, 301, 321, 338, 356, 362, 364, 367, 375, 382, 391, 392, 393, 395, 395, 412, 485, 491, 497, 499, 520, 521, 597, 602, 620, 622, 677, 677], "ζ = 1/2": [38, 38, 48, 48, 84, 84, 88, 88, 138, 138, 160, 160, 201, 201, 248, 248, 250, 250, 279, 279, 296, 296, 330, 330, 360, 360, 366, 366, 378, 378, 392, 392, 393, 393, 404, 404, 488, 488, 498, 498, 520, 520, 599, 599, 621, 621, 677, 677]}, "(0, ζ, 0)": {"ζ = 0": [0, 0, 0, 57, 76, 80, 92, 115, 143, 147, 150, 155, 201, 202, 237, 239, 250, 255, 278, 279, 306, 315, 328, 341, 354, 359, 364, 367, 374, 391, 391, 391, 393, 396, 415, 433, 483, 493, 496, 499, 519, 570, 590, 603, 606, 619, 622, 677], "ζ = 1/4": [64, 71, 78, 108, 113, 126, 133, 135, 152, 153, 160, 170, 209, 225, 225, 239, 277, 278, 285, 304, 325, 330, 331, 343, 346, 347, 353, 363, 364, 371, 388, 394, 421, 423, 424, 461, 471, 481, 488, 492, 529, 567, 577, 584, 586, 613, 614, 645], "ζ = 1/2": [100, 100, 104, 104, 110, 110, 124, 124, 185, 185, 198, 198, 250, 250, 258, 258, 287, 287, 294, 294, 324, 324, 324, 324, 344, 344, 364, 364, 383, 383, 397, 397, 430, 430, 436, 436, 473, 473, 491, 491, 546, 546, 551, 551, 597, 597, 618, 618]}, "(0, 0, ζ)": {"ζ = 0": [0, 0, 0, 57, 76, 80, 92, 115, 143, 148, 150, 155, 201, 202, 237, 245, 250, 255, 256, 278, 279, 315, 328, 341, 345, 354, 364, 367, 374, 384, 391, 391, 393, 396, 412, 415, 433, 483, 493, 499, 507, 570, 603, 604, 606, 619, 677, 704], "ζ = 1/4*": [41, 51, 61, 69, 80, 81, 91, 104, 131, 135, 162, 164, 202, 203, 231, 247, 254, 255, 283, 283, 284, 299, 335, 344, 348, 348, 350, 353, 371, 377, 383, 387, 397, 402, 417, 422, 430, 442, 493, 493, 531, 549, 590, 595, 627, 632, 686, 701], "ζ = 1/2": [64, 64, 80, 80, 84, 84, 107, 107, 119, 119, 167, 167, 203, 203, 246, 246, 251, 251, 292, 292, 300, 300, 333, 333, 338, 338, 343, 343, 366, 366, 382, 382, 405, 405, 419, 419, 426, 426, 494, 494, 542, 542, 579, 579, 639, 639, 694, 694]}}, "density_of_states": {"bin_width_cm-1": 40, "percent_of_modes": [0, 4, 10, 7, 4, 4, 7, 10, 11, 10, 7, 5, 5, 5, 3, 6, 1, 1]}, "mean_frequency_cm-1": 335, "mean_frequency_by_element_cm-1": {"Li": 415, "Tb": 142, "O": 391}, "debye_temperature_of_the_mean_frequency_K": 642, "widest_gap_cm-1": 0, "zero_point_energy_meV_per_atom": 62.2, "vibrational_free_energy_meV_per_atom": {"50 K": 62, "100 K": 60, "200 K": 51, "298 K": 34, "600 K": -54, "1000 K": -228}, "vibrational_entropy_J_per_K_mol_atoms": {"50 K": 1.4, "100 K": 4.8, "200 K": 12.9, "298 K": 20.0, "600 K": 35.3, "1000 K": 47.5}, "isochoric_heat_capacity_J_per_K_mol_atoms": {"50 K": 2.9, "100 K": 7.7, "200 K": 15.7, "298 K": 19.7, "600 K": 23.4, "1000 K": 24.4}, "isochoric_specific_heat_at_298_K_J_per_g_K": 0.398, "mean_on_site_force_constant_N_per_m": {"Li": 80, "Tb": 252, "O": 158}, "rms_displacement_along_one_axis_at_298_K_Å": {"Li": 0.117, "Tb": 0.067, "O": 0.079}, "rms_displacement_along_one_axis_at_0_K_Å": {"Li": 0.084, "Tb": 0.031, "O": 0.056}, "rms_displacement_by_axis_at_298_K_Å": {"Li": {"a": 0.106, "b": 0.144, "c": 0.093}, "Tb": {"a": 0.066, "b": 0.062, "c": 0.073}, "O": {"a": 0.079, "b": 0.08, "c": 0.077}}}, "ground_state": {"method": "r²SCAN", "program": "our DFT code", "energy_above_hull_meV_per_atom": 0, "magnetic_order_without_4f_moments": "none"}, "notes_on_the_results": {"notes": ["The zone's boundary is listed only where a wave doubles the cell. The softest mode there has 82% of its kinetic energy on Tb and 14% on O, and moves the atoms mostly along b.", "The spectrum has no gap wider than 6 cm⁻¹.", "The remaining notes are on the crystal's structure and ground state.", "Only estimates put some other structures of this formula higher, so one may still be lower. They rest on stored DFT results in VASP's r²SCAN, shifted by a fit to the scale of our DFT code's r²SCAN. Only the shift depends on structures that a learned potential relaxed."]}, "run_times": {"this_property": ["Our DFT code, r²SCAN single point, 17 runs (16 atoms, 64 k-points): 11 to 24 s each on 4 vCPUs (AMD EPYC), summing to 5.5 min.", "Our DFT code, r²SCAN single point, 72 runs: from 12 s (32 atoms, 32 k-points) to 48 s (64 atoms, 16 k-points) on 16 vCPUs (AMD EPYC), summing to 23 min.", "Our DFT code, r²SCAN DFPT permittivity and Born charges with their ground state (16 atoms, 48 k-points, 192-point k-mesh for the field's response in a reduced basis, 448-point k-mesh for the sum of the electric susceptibility): 81 s on 16 vCPUs (AMD EPYC).", "phonopy, phonon spectrum and thermal properties from given force constants (16 atoms): 4 s on 4 vCPUs (AMD EPYC).", "phonopy, phonon density of states from given force constants (16 atoms): 2 s on 4 vCPUs (AMD EPYC).", "phonopy, phonon dispersion from given force constants (16 atoms): 2 s on 4 vCPUs (AMD EPYC).", "Together these used 6.8 vCPU-hours."]}}